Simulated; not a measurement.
{"title": "Sb dissolved in TiAl₃", "series": ["Guests in TiAl₃, on the Al site", "Guests in TiAl₃, on the Ti site", "Sb in intermetallic compounds, on a host atom's site"], "method": "Plane-wave PAW DFT in our DFT code, in a neutral periodic cell of the ideal crystal, of fixed size, at 0 K, with no zero-point energy or spin–orbit coupling. The learned potential PET-MAD-S 1.6 proposed starting structures, and gives none of the values. r²SCAN relaxed them with quicker settings: a 2×2×2 k-mesh, a smearing of 0.2 eV, coarser grids, larger cores for a host's late metals, and plane waves that fade out around 390 eV. r²SCAN's energies are single points at those structures, on a 6×6×5 mesh (interpolated from a coarser one) with that cutoff at 390 eV and a search for lower electronic and magnetic states, and are extrapolated from a smearing of 0.1 eV to none. PBEsol, RPBE and optB86b-vdW gave single points on the coarse mesh, with spin only where r²SCAN has moments and with those structures stretched to each one's own lattice, and take r²SCAN's correction for the mesh.", "definitions": "A solution energy is that of putting one guest atom in the crystal, and is positive where that costs energy. The guest comes from rhombohedral Sb. A removed host atom goes to a reservoir at either of two limits. Each is where the host meets that pure element (hexagonal close-packed Ti; face-centred cubic Al) or, if that comes first, where the other element's vacancies cost nothing. Each method has its own limits, which are named as in r²SCAN. These are outer bounds, which ignore antisites, the host's other compounds and any that the guest would form. A relaxation volume is by how much the defect would swell the crystal at a fixed shape (which the bulk modulus also assumes), from the cell's pressure. The strain energy is roughly what that swelling would take off the solution energy, and hasn't been taken off. A route's highest saddle includes the making of any vacancy, and so is its activation energy in equilibrium, along its easiest direction. Routes and sites that aren't listed aren't compared, and may be lower.", "known_errors": "These solution energies haven't been checked against measurements. In compounds, activation energies were on average 51% off the measured ones, and 9 of 10 were too high. That misses our mark for the values. In tests, a final mesh 1.6 times as dense moved 9 solution energies by 0.03 eV on average (0.9% of their size, and 0.06 eV at most). Cells of twice the size moved 15 solution energies by 0.05 eV on average (1.4% of their size, and 0.19 eV at most). VASP in our DFT code's place moved 9 solution energies by 0.01 eV on average (0.3% of their size, and 0.03 eV at most).", "doubts": ["Some of these results are doubtful; see the notes after them."], "host": {"name": "TiAl₃", "structure": "TiAl₃ type", "space_group": "I4/mmm (139)", "r²SCAN lattice constants, Å": [3.825, 3.825, 8.56], "r²SCAN bulk modulus, GPa": 115, "supercell": "108 sites, at least 11.48 Å from their images", "formation energy, eV per atom": {"r²SCAN": -0.44, "PBEsol": -0.4, "RPBE": -0.39, "optB86b-vdW": -0.4}, "r²SCAN mean Bader charges, e": {"Ti": 0.9, "Al": -0.3}, "r²SCAN chemical potentials, in eV from the pure elements'": {"Ti-rich": {"Ti": 0.0, "Al": -0.58}, "Al-rich": {"Ti": -1.74, "Al": 0.0}}}, "sites": {"on the Ti site": {"solution energy, eV": {"against pure Ti": {"r²SCAN": 3.86, "PBEsol": 3.32, "RPBE": 3.35, "optB86b-vdW": 3.4}, "Ti-rich": {"r²SCAN": 3.86, "PBEsol": 3.32, "RPBE": 3.35, "optB86b-vdW": 3.4}, "Al-rich": {"r²SCAN": 2.12, "PBEsol": 1.7, "RPBE": 1.8, "optB86b-vdW": 1.79}}, "agreement": "r²SCAN, PBEsol, RPBE and optB86b-vdW put its value against pure Ti from 3.32 to 3.86 eV, a spread of 14% of r²SCAN's value.", "in r²SCAN": {"guest's nearest atoms' distances, Å": {"Al": [2.81, 2.81, 2.84, 2.84, 2.97, 2.98, 2.99, 2.99, 2.99, 2.99, 3.0, 3.01]}, "guest's Bader charge, e": -1.18, "guest's Bader volume, Å³": 27.2, "guest's moment, μB": 0.0, "relaxation volume, Å³": 13.1, "those distances in the perfect crystal, Å": {"Al": [2.71, 2.71, 2.71, 2.71, 2.87, 2.87, 2.87, 2.87, 2.87, 2.87, 2.87, 2.87]}, "guest's distance from the site, Å": 0.03, "largest move of a host atom, Å": 0.14, "strain energy of the fixed cell, eV": 0.04, "atoms around the guest (x y z from it, Å)": "Al -2.00 -1.97 -0.01; Al 2.01 -1.97 -0.01; Al -1.98 2.03 -0.01; Al 1.99 2.02 -0.01; Al 0.00 -2.00 2.19; Al 0.00 -2.00 -2.20; Al -2.03 0.03 2.19; Al 2.04 0.03 2.18; Al -2.03 0.03 -2.20; Al 2.04 0.03 -2.19; Al 0.00 2.06 2.18; Al 0.00 2.06 -2.19"}}, "on the Al site": {"solution energy, eV": {"against pure Al": {"r²SCAN": 0.32, "PBEsol": 0.11, "RPBE": 0.36, "optB86b-vdW": 0.25}, "Ti-rich": {"r²SCAN": -0.26, "PBEsol": -0.43, "RPBE": -0.16, "optB86b-vdW": -0.29}, "Al-rich": {"r²SCAN": 0.32, "PBEsol": 0.11, "RPBE": 0.36, "optB86b-vdW": 0.25}}, "agreement": "r²SCAN, PBEsol, RPBE and optB86b-vdW put its value against pure Al from 0.11 to 0.36 eV, a spread of 78% of r²SCAN's value.", "in r²SCAN": {"guest's nearest atoms' distances, Å": {"Al": [2.8, 2.8, 2.8, 2.8, 3.01, 3.01, 3.01, 3.01], "Ti": [2.86, 2.86, 2.86, 2.86]}, "guest's Bader charge, e": -1.73, "guest's Bader volume, Å³": 28.0, "guest's moment, μB": 0.0, "relaxation volume, Å³": 6.2, "those distances in the perfect crystal, Å": {"Al": [2.71, 2.71, 2.71, 2.71, 2.87, 2.87, 2.87, 2.87], "Ti": [2.87, 2.87, 2.87, 2.87]}, "guest's distance from the site, Å": 0.0, "largest move of a host atom, Å": 0.15, "strain energy of the fixed cell, eV": 0.01, "atoms around the guest (x y z from it, Å)": "Al -1.98 -1.98 0.00; Al 1.98 1.98 0.00; Al -1.98 1.98 0.00; Al 1.98 -1.98 0.00; Ti 0.00 1.90 -2.14; Ti 0.00 -1.90 -2.14; Ti -1.90 0.00 2.14; Ti 1.90 0.00 2.14; Al -1.96 0.00 -2.28; Al 1.97 0.00 -2.28; Al 0.00 -1.97 2.28; Al 0.00 1.97 2.28", "each Wyckoff site's energy over the lowest, with the quicker settings, eV": [["2b", 0.36], ["4d", 0.0]]}}}, "compared": {"Ti-rich": {"lowest of these sites": {"r²SCAN": "Al site", "PBEsol": "Al site", "RPBE": "Al site", "optB86b-vdW": "Al site"}, "each route's highest saddle over the guest on its lowest site, eV": {"by Al vacancies": {"r²SCAN": 2.65, "PBEsol": 2.52, "RPBE": 2.32, "optB86b-vdW": 2.38}}}, "Al-rich": {"lowest of these sites": {"r²SCAN": "Al site", "PBEsol": "Al site", "RPBE": "Al site", "optB86b-vdW": "Al site"}, "each route's highest saddle over the guest on its lowest site, eV": {"by Al vacancies": {"r²SCAN": 3.23, "PBEsol": 3.06, "RPBE": 2.83, "optB86b-vdW": 2.92}}}}, "notes_on_the_results": {"doubts": ["The route by Al vacancies has doubts, which its own record lists."]}, "run_times": ["r²SCAN relaxation of the perfect supercell, in our DFT code (108 atoms): 36 s on 16 vCPUs (AMD EPYC).", "r²SCAN single points at the full cutoff, on the fine mesh with a search for lower electronic states, and on the coarse mesh, in our DFT code (108 atoms): 503 s on 16 vCPUs (AMD EPYC).", "single points in PBEsol, RPBE, optB86b-vdW, in our DFT code (108 atoms): 72 s on 8 vCPUs (AMD EPYC).", "relaxations of a reference crystal or molecule in each functional, in our DFT code, 8 runs (1 to 6 atoms): 5 to 56 s each on 8 vCPUs (AMD EPYC, Intel Xeon).", "a search for single sites' forms with the learned potential PET-MAD-S 1.6, which only proposes structures, 2 runs (108 atoms): 59 to 77 s each on 4 vCPUs (Intel Xeon).", "r²SCAN relaxations of one site, in our DFT code, 2 runs (108 atoms): 43 to 82 s each on 8 vCPUs (AMD EPYC).", "r²SCAN single points at the full cutoff, on the fine mesh with a search for lower electronic states, and on the coarse mesh, in our DFT code, 2 runs (108 atoms): 35 to 39 s each on one H100.", "single points in PBEsol, RPBE, optB86b-vdW, in our DFT code, 2 runs (108 atoms): 15 s each on one H100."]}